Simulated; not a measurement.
{"formula": "SrAg8Ga4", "space_group": "I4/mmm", "property": "orbital make-up of the electronic states", "method": {"name": "r²SCAN, with Löwdin's projections of the states", "program": "our DFT code", "known_error": "In our tests on 61 crystals, our DFT code and VASP agreed within 0.05 eV on a centre and 1 point on a share nine times in ten, but another choice of orbitals often changes a share by 10 to 60% of itself, and typically moves a centre by 0.1 eV, or by 0.3 for an early metal's d and 0.7 for a metal's p."}, "notes": ["Our DFT code projects the states on free atoms' orbitals, made orthogonal by Löwdin's method, and our own script averages over energy, so counts and shares are approximate.", "A shell's centre is the mean energy of the middle 80% of its filled states, over all its element's atoms, and its marks are the means around their 10% and 90% points. Its count includes its share of the bonds, so a formally empty shell has one too.", "Energies are from the Fermi level, and states are counted down to −12 eV, or −17 for Ga 4s and Ga 4p. A shell may have gaps between its marks, so its centre is a mean and needn't be a level. Weight in a distant band can pull a mark far out, and the centre too.", "Densities of states are of both spins, and are converged to about 5%, except beside narrow peaks and in dips. Those at the Fermi level are averaged over about 0.1 eV, so beside a steep edge they take in its tail.", "The rest of the states lies in shells that aren't named, such as most elements' outer s, or in no orbital, as between the atoms. Most metals' empty p shells aren't projected on, so their neighbours' counts and shares take in part of that weight.", "The empty d shell of Sr is projected on for the shares, and not for the counts.", "The d shell of Sr is wide enough to take in part of the neighbours' states, so its weight at the Fermi level can be too high."], "structure": {"cell": {"a": 9.472, "c": 5.287}, "sites": [["Sr", "2a", 0, 0, 0], ["Ag", "8i", 0.3517, 0, 0], ["Ag", "8j", 0.2799, 0.5, 0], ["Ga", "8f", 0.25, 0.25, 0.25]], "relaxed_in": "r²SCAN", "starting_structure": "a calculated one from the Alexandria database"}, "values": {"filled_shells": {"Ag 4d": {"electrons_per_atom": 9.8, "centre_eV": -5.17, "lower_mark_eV": -6.2, "upper_mark_eV": -4.0}, "Ga 4s": {"electrons_per_atom": 1.3, "centre_eV": -6.88, "lower_mark_eV": -9.6, "upper_mark_eV": -1.7}, "Ga 4p": {"electrons_per_atom": 2.7, "centre_eV": -3.42, "lower_mark_eV": -7.4, "upper_mark_eV": -0.6}}, "states_at_the_fermi_level_per_eV_per_atom": 0.26, "mean_states_per_eV_per_atom_in_ranges_from_the_fermi_level": {"−1.5 to 0 eV": 0.32, "−0.3 to 0 eV": 0.29, "0 to 0.3 eV": 0.28, "0 to 1.5 eV": 0.28}, "shares_at_the_fermi_level_percent": {"Ga 4p": 40, "Sr 4d": 14, "Ag 4d": 10, "Ga 4s": 9, "the rest": 27}, "states_at_the_fermi_level_per_eV_per_atom_of_its_element": {"Sr 4d": 0.47, "Ag 4d": 0.044, "Ga 4s": 0.073, "Ga 4p": 0.34}}, "ground_state": {"method": "r²SCAN", "program": "our DFT code", "energy_above_hull_meV_per_atom": 49, "magnetic_order": "none"}, "notes_on_the_results": {"notes": ["Within 1.5 eV of the Fermi level the density of states, per eV and atom and averaged over about 0.1 eV, is highest (0.36) at −1.05 eV. Within 1.5 eV of the Fermi level it is lowest (0.24) at +0.50 eV."]}, "run_times": {"this_property": ["Our DFT code, r²SCAN single point with density of states, 2 runs (13 atoms, 8×8×8 k-mesh, 14×14×14 k-mesh for the density of states): 32 to 70 s each on 16 vCPUs.", "Of these, the runs added for the analysis of the shells (methods run: r²SCAN) used 8.5 vCPU-minutes.", "Of these, the runs added for the analysis of the Fermi level (methods run: r²SCAN) used 19 vCPU-minutes.", "A calculation may also rest on runs that weren't added for it."]}}